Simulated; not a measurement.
{"formula": "C20H12Cl2HgN2", "space_group": "P2/c", "property": "refractive index and optical absorption", "method": {"name": "r²SCAN+rVV10 by independent particles, moved to HSE06's gap, without excitons, local fields, phonons or spin–orbit coupling", "program": "dft", "known_error": "In our tests on 54 crystals with direct gaps over 1.2 eV, it missed the refractive index measured below the gap by 3% on average, while Abbe numbers were about a quarter too high, and absorption near the edge was often only half the measured."}, "notes": ["Local fields would lower the index and the absorption most for light polarised perpendicular to its chains. If p, d or f levels of Hg form a band edge, spin–orbit coupling mixes them, which can shrink the spread between polarisations.", "The onsets share the error of HSE06's gap. In our tests on 150 semiconductors to which it gave 1 to 4 eV, HSE06 missed the measured gap by 0.3 eV on average, and was up to about 1 eV too narrow in ionic ones.", "Coordinates of k are in the reciprocal axes of the conventional cell.", "The remaining notes are on the crystal's structure and ground state.", "The gap in r²SCAN+rVV10 is typically 20 to 30% too narrow, by our tests."], "structure": {"cell": {"a": 12.315, "b": 4.771, "c": 15.247, "beta": 98.98}, "sites": [["N", "4g", 0.1241, 0.2049, 0.1925], ["H", "4g", 0.0368, 0.2181, 0.0658], ["H", "4g", 0.1501, 0.1488, 0.5063], ["H", "4g", 0.2202, 0.1708, 0.3151], ["H", "4g", 0.3202, 0.1591, 0.9188], ["H", "4g", 0.3434, 0.197, 0.7665], ["H", "4g", 0.4283, 0.2068, 0.3532], ["Hg", "2e", 0, 0.5322, 0.25], ["C", "4g", 0.105, 0.1186, 0.108], ["C", "4g", 0.168, 0.0838, 0.575], ["C", "4g", 0.2086, 0.0935, 0.2473], ["C", "4g", 0.2561, 0.2035, 0.6322], ["C", "4g", 0.2763, 0.1091, 0.7203], ["C", "4g", 0.3222, 0.4107, 0.6014], ["C", "4g", 0.3778, 0.4119, 0.0728], ["C", "4g", 0.3992, 0.0883, 0.9532], ["C", "4g", 0.4395, 0.2055, 0.0366], ["C", "4g", 0.459, 0.1142, 0.4172], ["Cl", "4g", 0.1117, 0.3743, 0.8894]], "relaxed_in": "r²SCAN+rVV10", "starting_structure": "a measured one from the Crystallography Open Database"}, "values": {"refractive_index_at_long_wavelengths": 2.01, "electronic_permittivity": 4.06, "refractive_index_at_589_nm": 2.25, "refractive_index_at_589_nm_by_polarisation": {"at 40° from c": 1.96, "at 31° from a": 2.37, "along b": 2.39}, "birefringence_at_long_wavelengths": 0.181, "birefringence_at_589_nm": 0.429, "abbe_number": 3.5, "onset_of_direct_absorption_at_1_per_μm_eV": 2.85, "onset_above_band_gap_eV": 0.03, "onset_of_direct_absorption_at_10_per_μm_eV": 2.87, "direct_absorption_at_589_nm_per_μm": 0, "efficiency_of_an_ideal_solar_cell_0.5_μm_thick_by_direct_absorption_percent": 6.1}, "ground_state": {"method": "r²SCAN+rVV10", "program": "dft", "energy_above_hull_meV_per_atom": 339, "magnetic_order": "none"}, "notes_on_the_results": {"notes": ["Every transition is moved up by 0.58 eV, which makes the least direct gap 2.85 eV, as in HSE06. The band gap in HSE06 is 2.82 eV, and without phonons nothing is absorbed between the two.", "The transition across r²SCAN+rVV10's least direct gap, at the zone-boundary point k = (0, 0.5, 0), is allowed: its Kane energy 2|p|²/m is 1.11 eV, as a mean over polarisations. Another strong transition lies only 0.06 eV higher, and isn't counted.", "Some polarisation reaches 1 per μm at 2.85 eV, and at 3.73 eV all of them do, a spread of 0.87 eV. The first polarisation lies at 31° from a and the last at 3° from a, 34° apart.", "Up to 10 eV, the mean ε₂, smoothed by 0.1 eV, has 5 peaks, of which the lowest in energy and the most prominent are 7.9 at 3.0 eV, 2.7 at 5.6 eV, 3.5 at 6.8 eV and 2.9 at 7.8 eV.", "Sunlight (AM1.5G) offers 2.9 mA/cm² above the band gap of 2.82 eV, of which a film 500 nm thick on a mirror, with no reflection at its front, absorbs 2.6. With only the radiative loss of a perfect absorber with that gap, a film's efficiency would be 6.1%."]}, "run_times": {"this_property": ["HSE06 single point with band energies (74 atoms, 15 k-points, bands at 8 k-points): 46 s on 32 vCPUs (AMD EPYC).", "r²SCAN+rVV10 single point with independent-particle optics (74 atoms, 24 k-points, 12-point k-mesh for the optics, 335 bands, k·p interpolation between the k-points): 64 s on 16 vCPUs (AMD EPYC).", "r²SCAN+rVV10 single point with independent-particle optics (74 atoms, 24 k-points, 1 k-point for the optics, 100 empty bands): 43 s on 16 vCPUs (AMD EPYC).", "Together these used 53 vCPU-minutes."]}}